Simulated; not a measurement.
{"material": "In₀.₀₆₂₅Al₀.₉₃₇₅N/GaN on GaN(0001)", "family": "junctions of wurtzite nitrides and oxides", "design": {"substrate": "GaN", "face": "0001", "first": "In0.0625Al0.9375N", "second": "GaN"}, "junction": "In₀.₀₆₂₅Al₀.₉₃₇₅N/GaN on GaN(0001)", "substrate": "GaN", "face": "0001", "method": "VASP. Each layer is strained to the substrate's lattice and relaxed in r²SCAN+rVV10. Its band edges are HSE06's, plus the shift that spin–orbit coupling gives the valence edge in r²SCAN. A superlattice of the two, relaxed in r²SCAN, lines them up. An alloy's conduction edge is the centre of its lowest unfolded valley.", "check_against_measurements": {"summary": "Against ten measured wurtzite junctions, all with GaN or ZnO as one side, changes in the barrier for holes were worse than predicting none. That comes from ScAlN on GaN, which missed a second-hand value (Jin et al., 2020, as quoted by Lonergan et al., 2026) by 0.79 eV. Our DFT code gives the same barrier within 0.01, and the cause is unchecked. Scandium was left out of these rules after that was seen. The other nine missed by 0.07 on average, where their measured barriers average only 0.11 and none is over 0.25, so they miss the bar too. Of four barriers for electrons, two came out at about half the measured value, and one at over twice it. Larger barriers are unchecked, and the gaps weren't scored.", "properties": {"barrier for electrons": {"bar": "missed, with only four measured junctions against the six needed, which were 0.18 eV off on barriers that average 0.33", "least_change_taken_as_resolved": "0.35 eV"}, "barrier for holes": {"bar": "missed, with an error in a change of 0.25 eV, or 0.09 without one junction with scandium, where predicting no change has 0.17 and the bar is half of that", "least_change_taken_as_resolved": "0.35 eV"}}, "failed": {"barrier for holes, counting one junction with scandium, which was then left out of the family": "an error in a change of 0.25 eV, against a bar of 0.09 and 0.17 for predicting no change"}}, "limits": "The atoms are at rest and the interfaces abrupt. Each layer is taken as coherent and uniform, whether or not it could be grown so. This method's gaps are mostly too small, by up to about 0.3 eV in cubic III–V compounds, 0.5 in cubic II–VI ones and 0.9 in ZnO, so it can close a narrow gap that is really open. On this polar face the layers' polarisation gives them fields. The barriers are the steps at the interfaces, without those. An alloy's small cell can split its top valence bands without any strain, which lifts its valence edge. The small cell also mixes the valleys, so the conduction edge can lie 0.3 eV above the cell's lowest level, and is then uncertain by about 0.1. The line-up is the mean over two cuts of the alloy's cell, of which the first is shown.", "definition": "A barrier is the step in energy that a carrier meets in passing from the first layer into the second, as the mean of the superlattice's two interfaces. For electrons it is the second layer's conduction edge less the first's, and for holes the first layer's valence edge less the second's.", "barriers_eV": {"HSE06": {"electrons": -0.974, "holes": -0.519}, "HSE06 with spin–orbit coupling": {"electrons": -0.974, "holes": -0.521}}, "alignment_as_calculated": "of type I, with both carriers in the second layer", "fields_along_0001_in_the_superlattices_layers_MV_per_cm": [4.9, -4.4], "first_layer": {"material": "In0.0625Al0.9375N", "cell": "one special quasirandom structure of 32 atoms", "unstrained_a_by_Vegards_law_A": 3.129, "mean_strain_in_plane_percent": 1.69, "strain_along_growth_axis_percent": -0.89, "mean_tensile_stress_in_plane_GPa": 7.5, "mean_bond_lengths_A": {"Al–N": 1.911, "In–N": 2.098}, "band_gap_eV": {"HSE06": 4.718, "HSE06 with spin–orbit coupling": 4.718}, "HSE06_valleys_above_conduction_edge_eV": {"Γ": [0.0], "U": [1.27, 1.27, 1.27], "K": [1.58], "M": [1.94, 1.94, 1.94]}, "r2SCAN_splitting_of_top_two_valence_bands_by_strain_and_the_cells_low_symmetry_eV": 0.14, "structure_before_relaxing": {"cell_A": [[6.364, 0.0, 0.0], [-3.182, 5.511, 0.0], [0.0, 0.0, 9.933]], "symbols": ["In", "N", "Al", "N", "Al", "N", "Al", "N", "Al", "N", "Al", "N", "Al", "N", "Al", "N", "Al", "N", "Al", "N", "Al", "N", "Al", "N", "Al", "N", "Al", "N", "Al", "N", "Al", "N"], "positions_A": [[0.0, 1.837, 1.242], [0.0, 1.837, 3.104], [1.591, 0.919, 3.725], [1.591, 0.919, 0.621], [0.0, 1.837, 6.208], [0.0, 1.837, 8.071], [1.591, 0.919, 8.692], [1.591, 0.919, 5.588], [-1.591, 4.593, 1.242], [-1.591, 4.593, 3.104], [0.0, 3.674, 3.725], [0.0, 3.674, 0.621], [-1.591, 4.593, 6.208], [-1.591, 4.593, 8.071], [0.0, 3.674, 8.692], [0.0, 3.674, 5.588], [3.182, 1.837, 1.242], [3.182, 1.837, 3.104], [4.773, 0.919, 3.725], [4.773, 0.919, 0.621], [3.182, 1.837, 6.208], [3.182, 1.837, 8.071], [4.773, 0.919, 8.692], [4.773, 0.919, 5.588], [1.591, 4.593, 1.242], [1.591, 4.593, 3.104], [3.182, 3.674, 3.725], [3.182, 3.674, 0.621], [1.591, 4.593, 6.208], [1.591, 4.593, 8.071], [3.182, 3.674, 8.692], [3.182, 3.674, 5.588]]}, "structure_after_relaxing": {"cell_A": [[6.364, 0.0, 0.0], [-3.182, 5.511, 0.0], [0.0, 0.0, 9.945]], "symbols": ["In", "N", "Al", "N", "Al", "N", "Al", "N", "Al", "N", "Al", "N", "Al", "N", "Al", "N", "Al", "N", "Al", "N", "Al", "N", "Al", "N", "Al", "N", "Al", "N", "Al", "N", "Al", "N"], "positions_A": [[-0.0, 1.837, 1.216], [-0.0, 1.837, 3.35], [1.608, 0.909, 3.757], [1.719, 0.845, 0.572], [-0.0, 1.837, 6.182], [-0.0, 1.837, 8.109], [1.61, 0.907, 8.631], [1.604, 0.911, 5.653], [-1.579, 4.6, 1.208], [-1.586, 4.596, 3.134], [-0.0, 3.694, 3.757], [0.0, 3.822, 0.572], [-1.6, 4.588, 6.194], [-1.604, 4.585, 8.084], [0.0, 3.697, 8.631], [-0.0, 3.689, 5.653], [3.182, 1.823, 1.208], [3.182, 1.831, 3.134], [4.756, 0.909, 3.757], [4.645, 0.845, 0.572], [3.182, 1.847, 6.194], [3.182, 1.853, 8.084], [4.754, 0.907, 8.631], [4.76, 0.911, 5.653], [1.579, 4.6, 1.208], [1.586, 4.596, 3.134], [3.182, 3.674, 3.692], [3.182, 3.674, 0.655], [1.6, 4.588, 6.194], [1.604, 4.585, 8.084], [3.182, 3.674, 8.674], [3.182, 3.674, 5.6]]}}, "second_layer": {"material": "GaN", "cell": "four atoms", "unstrained_a_by_Vegards_law_A": 3.182, "mean_strain_in_plane_percent": 0.0, "strain_along_growth_axis_percent": -0.0, "mean_tensile_stress_in_plane_GPa": 0.0, "mean_bond_lengths_A": {"Ga–N": 1.947}, "band_gap_eV": {"HSE06": 3.224, "HSE06 with spin–orbit coupling": 3.223}, "HSE06_valleys_above_conduction_edge_eV": {"Γ": [-0.0], "U": [2.18, 2.18, 2.18], "K": [3.11], "M": [3.15, 3.15, 3.15]}, "r2SCAN_splitting_of_top_two_valence_bands_eV": 0.004, "structure_before_relaxing": {"cell_A": [[3.182, 0.0, 0.0], [-1.591, 2.756, 0.0], [0.0, 0.0, 5.181]], "symbols": ["Ga", "N", "Ga", "N"], "positions_A": [[0.0, 1.837, 1.295], [0.0, 1.837, 3.238], [1.591, 0.919, 3.886], [1.591, 0.919, 0.648]]}, "structure_after_relaxing": {"cell_A": [[3.182, 0.0, 0.0], [-1.591, 2.756, 0.0], [0.0, 0.0, 5.181]], "symbols": ["Ga", "N", "Ga", "N"], "positions_A": [[0.0, 1.837, 1.291], [0.0, 1.837, 3.243], [1.591, 0.919, 3.881], [1.591, 0.919, 0.652]]}}, "superlattice_before_relaxing": {"cell_A": [[6.364, 0.0, 0.0], [-3.182, 5.511, 0.0], [0.0, 0.0, 30.46]], "symbols": ["In", "N", "Al", "N", "Al", "N", "Al", "N", "Al", "N", "Al", "N", "Al", "N", "Al", "N", "Al", "N", "Al", "N", "Al", "N", "Al", "N", "Al", "N", "Al", "N", "Al", "N", "Al", "N", "In", "N", "Al", "N", "Al", "N", "Al", "N", "Al", "N", "Al", "N", "Al", "N", "Al", "N", "Ga", "N", "Ga", "N", "Ga", "N", "Ga", "N", "Ga", "N", "Ga", "N", "Ga", "N", "Ga", "N", "Ga", "N", "Ga", "N", "Ga", "N", "Ga", "N", "Ga", "N", "Ga", "N", "Ga", "N", "Ga", "N", "Ga", "N", "Ga", "N", "Ga", "N", "Ga", "N", "Ga", "N", "Ga", "N", "Ga", "N", "Ga", "N"], "positions_A": [[-0.0, 1.837, 1.216], [-0.0, 1.837, 3.35], [1.608, 0.909, 3.757], [1.719, 0.845, 0.572], [-0.0, 1.837, 6.182], [-0.0, 1.837, 8.109], [1.61, 0.907, 8.631], [1.604, 0.911, 5.653], [-1.579, 4.6, 1.208], [-1.586, 4.596, 3.134], [-0.0, 3.694, 3.757], [-0.0, 3.822, 0.572], [-1.6, 4.588, 6.194], [-1.604, 4.585, 8.084], [-0.0, 3.697, 8.631], [-0.0, 3.689, 5.653], [3.182, 1.823, 1.208], [3.182, 1.831, 3.134], [4.756, 0.909, 3.757], [4.645, 0.845, 0.572], [3.182, 1.847, 6.194], [3.182, 1.853, 8.084], [4.754, 0.907, 8.631], [4.76, 0.911, 5.653], [1.579, 4.6, 1.208], [1.586, 4.596, 3.134], [3.182, 3.674, 3.692], [3.182, 3.674, 0.655], [1.6, 4.588, 6.194], [1.604, 4.585, 8.084], [3.182, 3.674, 8.674], [3.182, 3.674, 5.6], [-0.0, 1.837, 11.161], [-0.0, 1.837, 13.295], [1.608, 0.909, 13.702], [1.719, 0.845, 10.517], [-1.579, 4.6, 11.153], [-1.586, 4.596, 13.079], [-0.0, 3.694, 13.702], [-0.0, 3.822, 10.517], [3.182, 1.823, 11.153], [3.182, 1.831, 13.079], [4.756, 0.909, 13.702], [4.645, 0.845, 10.517], [1.579, 4.6, 11.153], [1.586, 4.596, 13.079], [3.182, 3.674, 13.637], [3.182, 3.674, 10.6], [0.0, 1.837, 16.208], [-0.0, 1.837, 18.16], [1.591, 0.919, 18.799], [1.591, 0.919, 15.57], [0.0, 1.837, 21.389], [-0.0, 1.837, 23.341], [1.591, 0.919, 23.979], [1.591, 0.919, 20.751], [0.0, 1.837, 26.57], [-0.0, 1.837, 28.522], [1.591, 0.919, 29.16], [1.591, 0.919, 25.931], [-1.591, 4.593, 16.208], [-1.591, 4.593, 18.16], [-0.0, 3.674, 18.799], [0.0, 3.674, 15.57], [-1.591, 4.593, 21.389], [-1.591, 4.593, 23.341], [-0.0, 3.674, 23.979], [0.0, 3.674, 20.751], [-1.591, 4.593, 26.57], [-1.591, 4.593, 28.522], [-0.0, 3.674, 29.16], [0.0, 3.674, 25.931], [3.182, 1.837, 16.208], [3.182, 1.837, 18.16], [4.773, 0.919, 18.799], [4.773, 0.919, 15.57], [3.182, 1.837, 21.389], [3.182, 1.837, 23.341], [4.773, 0.919, 23.979], [4.773, 0.919, 20.751], [3.182, 1.837, 26.57], [3.182, 1.837, 28.522], [4.773, 0.919, 29.16], [4.773, 0.919, 25.931], [1.591, 4.593, 16.208], [1.591, 4.593, 18.16], [3.182, 3.674, 18.799], [3.182, 3.674, 15.57], [1.591, 4.593, 21.389], [1.591, 4.593, 23.341], [3.182, 3.674, 23.979], [3.182, 3.674, 20.751], [1.591, 4.593, 26.57], [1.591, 4.593, 28.522], [3.182, 3.674, 29.16], [3.182, 3.674, 25.931]]}, "superlattice_after_relaxing": {"cell_A": [[6.364, 0.0, 0.0], [-3.182, 5.511, 0.0], [0.0, 0.0, 30.46]], "symbols": ["In", "N", "Al", "N", "Al", "N", "Al", "N", "Al", "N", "Al", "N", "Al", "N", "Al", "N", "Al", "N", "Al", "N", "Al", "N", "Al", "N", "Al", "N", "Al", "N", "Al", "N", "Al", "N", "In", "N", "Al", "N", "Al", "N", "Al", "N", "Al", "N", "Al", "N", "Al", "N", "Al", "N", "Ga", "N", "Ga", "N", "Ga", "N", "Ga", "N", "Ga", "N", "Ga", "N", "Ga", "N", "Ga", "N", "Ga", "N", "Ga", "N", "Ga", "N", "Ga", "N", "Ga", "N", "Ga", "N", "Ga", "N", "Ga", "N", "Ga", "N", "Ga", "N", "Ga", "N", "Ga", "N", "Ga", "N", "Ga", "N", "Ga", "N", "Ga", "N"], "positions_A": [[-0.0, 1.837, 1.239], [-0.0, 1.837, 3.362], [1.607, 0.909, 3.778], [1.722, 0.843, 0.602], [-0.0, 1.837, 6.202], [-0.0, 1.837, 8.113], [1.611, 0.907, 8.645], [1.603, 0.911, 5.661], [-1.58, 4.599, 1.236], [-1.586, 4.596, 3.149], [-0.0, 3.693, 3.778], [-0.0, 3.825, 0.602], [-1.599, 4.588, 6.21], [-1.605, 4.585, 8.088], [-0.0, 3.697, 8.645], [-0.0, 3.689, 5.661], [3.182, 1.824, 1.236], [3.182, 1.831, 3.149], [4.757, 0.909, 3.778], [4.642, 0.843, 0.603], [3.182, 1.846, 6.21], [3.182, 1.853, 8.088], [4.753, 0.907, 8.645], [4.761, 0.911, 5.661], [1.58, 4.599, 1.236], [1.586, 4.596, 3.149], [3.182, 3.674, 3.716], [3.182, 3.674, 0.684], [1.599, 4.588, 6.21], [1.605, 4.585, 8.088], [3.182, 3.674, 8.687], [3.182, 3.674, 5.61], [0.0, 1.837, 11.167], [0.0, 1.837, 13.284], [1.608, 0.909, 13.7], [1.72, 0.844, 10.517], [-1.579, 4.6, 11.161], [-1.587, 4.595, 13.075], [0.0, 3.694, 13.7], [-0.0, 3.823, 10.517], [3.182, 1.823, 11.161], [3.182, 1.833, 13.075], [4.756, 0.909, 13.7], [4.644, 0.844, 10.517], [1.579, 4.6, 11.161], [1.587, 4.595, 13.075], [3.182, 3.674, 13.643], [3.182, 3.674, 10.598], [0.0, 1.837, 16.189], [0.0, 1.837, 18.155], [1.589, 0.92, 18.789], [1.604, 0.911, 15.584], [0.0, 1.837, 21.375], [0.0, 1.837, 23.333], [1.589, 0.919, 23.962], [1.59, 0.919, 20.748], [-0.0, 1.837, 26.562], [-0.0, 1.837, 28.536], [1.612, 0.906, 29.118], [1.588, 0.92, 25.921], [-1.596, 4.59, 16.216], [-1.594, 4.591, 18.171], [0.0, 3.672, 18.789], [0.0, 3.689, 15.584], [-1.589, 4.594, 21.376], [-1.589, 4.594, 23.333], [0.0, 3.672, 23.962], [0.0, 3.674, 20.748], [-1.597, 4.589, 26.535], [-1.601, 4.587, 28.488], [-0.0, 3.698, 29.118], [-0.0, 3.671, 25.921], [3.182, 1.843, 16.216], [3.182, 1.841, 18.171], [4.775, 0.92, 18.789], [4.76, 0.911, 15.584], [3.182, 1.835, 21.375], [3.182, 1.834, 23.333], [4.775, 0.919, 23.962], [4.774, 0.919, 20.748], [3.182, 1.843, 26.535], [3.182, 1.849, 28.488], [4.752, 0.906, 29.118], [4.776, 0.92, 25.921], [1.596, 4.59, 16.216], [1.594, 4.591, 18.171], [3.182, 3.674, 18.801], [3.182, 3.674, 15.546], [1.589, 4.594, 21.376], [1.589, 4.594, 23.333], [3.182, 3.674, 23.949], [3.182, 3.674, 20.757], [1.597, 4.589, 26.535], [1.601, 4.587, 28.488], [3.182, 3.674, 29.152], [3.182, 3.674, 25.901]]}, "run_times": ["r²SCAN+rVV10 relaxation of a strained layer in VASP, 2 runs (4 to 32 atoms): 84 to 1,321 s each on 16 vCPUs (Intel Xeon).", "r²SCAN and HSE06 levels of a strained layer in VASP, 2 runs (4 to 32 atoms): 319 to 940 s each on 16 vCPUs (AMD EPYC).", "r²SCAN levels of a strained layer, without and with spin–orbit coupling, in VASP, 2 runs (4 to 32 atoms): 88 to 474 s each on 16 vCPUs (AMD EPYC).", "r²SCAN relaxation of the superlattice in VASP, 2 runs (96 atoms): 1,537 to 2,256 s each on 60 vCPUs (AMD EPYC, Intel Xeon)."]}